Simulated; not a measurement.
{"formula": "Zr2Pt3Au3", "space_group": "R32", "property": "Mössbauer parameters", "of": {"nucleus": "197Au"}, "method": {"name": "r²SCAN", "program": "dft", "known_error": "Those of linear gold(I) were 11 to 38% too small, and those of square-planar gold(III) up to 1.9 mm/s off, most of all where the measured one is near zero."}, "notes": ["Spin–orbit coupling is left out, which can move the gradients at and beside Pt and Au. In our tests it moved some heavy elements' by next to nothing, and Bi's in Bi₂Se₃ by over half.", "The line was fitted to shifts from −1.47 to +2.45 mm/s, so one outside that range may be further off."], "values": {"sites": {"Au": {"isomer_shift_mm_per_s": null, "quadrupole_splitting_mm_per_s": -2.85, "Vzz_1e21_V_per_m2": -24.4, "asymmetry": 0.8, "Vzz_axis": "towards a neighbouring Pt"}}}, "structure": {"cell": {"a": 7.702, "c": 8.255}, "sites": [["Zr", "6c", 0, 0, 0.2205], ["Pt", "9d", 0.2941, 0, 0], ["Au", "9e", 0.7476, 0, 0.5]], "relaxed_in": "r²SCAN", "starting_structure": "a calculated one from the Alexandria database"}, "ground_state": {"method": "r²SCAN", "program": "dft", "energy_above_hull_meV_per_atom": 60, "magnetic_order": "none"}, "notes_on_the_results": {"notes": ["The parameters are for atoms at rest. Velocities are for the γ ray of 77.3 keV. The splitting has the sign of eQVzz, for the ground level's tabulated quadrupole moment Q of +547 mb (Stone, IAEA, INDC(NDS)-0833, 2021).", "At Au the isomer shift comes out as +2.72 mm/s.", "By Löwdin's projections in the DFT code, Au's d orbitals hold 9.62 electrons, and dxy + dx²−y² − (dxz + dyz)/2 − dz² is +0.05, with z along the axis of Vzz. These counts move charge from anions to cations, so they compare only between sites with like neighbours, and to about 0.03 electron. A positive imbalance makes Vzz more positive, but uneven p orbitals, which aren't counted, often outweigh it.", "The isomer shift is against a source in Pt, from the density at the nucleus by a straight line that is fitted to the measured shifts of 12 sites. It misses those by nearly a fifth of their range, so the shift isn't given as a value."]}, "run_times": {"this_property": ["r²SCAN single point with electric field gradients (8 atoms, 3,456 k-points): 3.3 min on 4 vCPUs (Intel Xeon).", "r²SCAN single point with electric field gradients on a coarser k-mesh as a check (8 atoms, 1,458 k-points): 2.5 min on 4 vCPUs (Intel Xeon).", "r²SCAN single point (8 atoms, 686 k-points): 48 s on 4 vCPUs (AMD EPYC).", "Together these used 26 vCPU-minutes."]}}